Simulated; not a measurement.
{"title": "Selective deposition: a molecule's loss from a full layer of BuSH [butanethiol] on bare C54-TiSi₂(001), by H₂O [water]", "notation": "A star marks what is bound to the surface. Where an atom or a bond is called the face's, it may be the layer's.", "scope": "Only a few sorts of loss were searched, and “the by-product” is whatever leaves the layer. The co-reactant has to react within the layer. Any that splits elsewhere on the metal and diffuses in is left out. No other isomer of what leaves was searched.", "series": [{"series": "Selective deposition: a molecule's loss from a layer of BuSH [butanethiol] on each surface, by H₂O [water]", "what_changes": "the surface"}, {"series": "Selective deposition: a molecule's loss from a layer of each inhibitor on bare C54-TiSi₂(001), by H₂O [water]", "what_changes": "the inhibitor"}, {"series": "Selective deposition: a molecule's loss from a layer of BuSH [butanethiol] on bare C54-TiSi₂(001), by each co-reactant", "what_changes": "the co-reactant"}], "method": {"slab": "The slab was cut from the bulk crystal, with 4 atomic layers. The lowest 2 are held at the bulk's places. It carries a layer of C₄H₉S and H from BuSH, held by S–Si bonds (BuSH → C₄H₉S* + H*), with 8 in the cell, or 5.1 per nm². Learned potentials proposed that packing, and it's full by our own criterion. For each sort of loss up to three molecules were tried, from the half that the potential finds better held (or the nearest pairs, for a disulfide), and the easiest is given. A weaker one may go sooner, and the last ones later. For this record DFT relaxed all but the 48 held atoms of the slab's 216 (Ti₃₂Si₆₄C₃₂H₈₀S₈), in a periodic cell of 12.55 by 12.62 Å at 98° (1.57 nm²) that is 30 Å high.", "dft": "Plane-wave PAW DFT, with a cutoff of 540 eV (around which the plane waves fade out), a 2×2 mesh of k-points shifted from Γ by 0.5 and 0.5 of a step, Gaussian smearing of 0.2 eV and a dipole correction. Each gas is one molecule in a box, at the same cutoff. Structures were converged on r²SCAN+rVV10's own forces, to 0.03 eV/Å unless a doubt says otherwise, by our optimiser, in which a learned potential only chooses the next point. Each energy is then a single point with a search for lower electronic states, magnetic ones included. The values in optB88-vdW, rev-vdW-DF2 and RPBE are such single points on r²SCAN+rVV10's structures, and not those methods' own minima or saddles. RPBE has no dispersion term, so can put a state that dispersion binds, as it does a large adsorbed molecule, far too high.", "search_for_poses": "The bound state is the lowest unreacted one that the searches for reactions met, so only places near the reacting sites were tried.", "search_for_reactions": "The sorts of reaction were chosen by rule, from the molecule's groups and the face's sites. Each was searched with the potential PET-MAD (PET-MAD-S 1.6, learned from r²SCAN without spin), with D3(BJ) added, from many docked starts at a few sites of each kind, by climbing from half-made bonds and by driving them. DFT followed the likeliest paths of the likeliest sorts, going by their tops and by how firmly their products are held. A product is its own path's, and a lower one may lie at another site. A saddle has a negative curvature in DFT, and was followed down on both sides. No barrier was searched for between the gas, the bound state and a path's own start. A lower path, or another reaction altogether, may exist.", "warnings": "The optimiser's points go through the program's interface for dynamics, which can warn of a trajectory's energy whenever the search jumps to an unrelated structure. A real change of electronic state at a given structure shows against its single point, and is then listed as a doubt.", "states": "All of these are r²SCAN+rVV10's, unless a key names another method. An atom's number is its place in the cell, and a bonded neighbour is any atom within about 1.3 times the sum of the covalent radii, which at a saddle can be a mere contact. Energies count from the surface before the step, with any arriving gas far away. An imaginary wavenumber is from DFT's curvature along a direction that the optimiser's model gave, so its size is a lower limit. Where a molecule has no bound empty level, its LUMO is a state of its box. The dipole is the whole cell's, and is positive where its positive end is on top. Lists of vibrations hold the other atoms still, and so can give a smaller imaginary one. Positions are those of the molecule and the atoms that hold it, with the vacuum along +z."}, "known_errors": ["This method's transition states missed our check against measurements: r²SCAN+rVV10 put 18 of 19, mostly of small molecules on silicon and metals, lower against the gas than experiments do, and was off by 0.38 eV on average (76% of their mean size, or 3.7 decades in a rate at 250 °C), and rev-vdW-DF2 by 0.30 eV (59%). A second check judged r²SCAN+rVV10's mean errors by pass marks that we fixed beforehand. Its measurements are mostly of small molecules, and its desorptions mostly of weakly bound ones, near 200 K. The 55 free-energy barriers to desorption from metals were 22% off, mostly too high, which passes, but is no better than guessing one value for all (rev-vdW-DF2 was 30% off, mostly too low, and misses). Without Au and Ag r²SCAN+rVV10's error is 32%, which would miss. The 31 on bare oxides and graphite were 18% off, which passes (rev-vdW-DF2 was 29% off, and misses). The 20 prefactors of desorption were 1.5 decades off, mostly too high, which only just passes, but is no better than guessing one value for all. The 16 free-energy barriers to a first reaction on metals were 26% off, mostly too low, which misses (rev-vdW-DF2 was 26% off, mostly too low, and misses). The 14 free-energy barriers to a layer's decomposition on metals were 51% off, mostly too high, which misses, and is no better than guessing one value for all (rev-vdW-DF2 was 50% off, and misses). The worst was four times too high, in a perfect layer that left its fragments no free site, and 3 more layers gave no value. The 10 chances that a precursor reacts at a collision were 4.2 decades off, too high in 8, which misses, and is no better than guessing one value for all (rev-vdW-DF2 was 4.0 decades off, too high in 8, and misses). About half of those references are our estimates from the dose that saturates a face, whereas the calculation is for its best site. The 12 chances that H₂ or CH₄ reacts at a collision with a metal were 1.6 decades off, too high in 12, which passes (rev-vdW-DF2 was 1.0 decades off, too high in 10, and passes). The 43 full layers' densities were 27% off, which misses. On metals the outcome was right for 42 of 43 molecules that react on heating, and 18 of 27 that leave whole, which misses. Another 5 of its slowest cases hadn't ended. No rate was checked for a precursor of Mo, Ru or Hf, on a native oxide, or for any precursor on a layer.", "Outside the rates, energies are electronic ones, extrapolated to no smearing, with no zero-point, thermal or entropy terms and no spin–orbit coupling. They hold for this slab and coverage, and the slab's size wasn't varied for this case.", "The layer is one small, perfect patch, and its neighbours' rearranging adds noise to every energy. A molecule beside a gap, a step or an earlier loss may go much sooner. One that has made further bonds to the face or to its neighbours, which this layer leaves out, may go much later.", "These are calculated steps on ideal slabs, and no forecast of whether or where a film grows, even where the methods agree. A rule that we built on such steps called 22 of 50 published cases of selective deposition rightly (44%), where always saying “no selectivity” gets 25.", "The TiSi₂(001) slab isn't in its lowest form. The values here count from the slab as it was prepared, unless they say otherwise. We didn't test whether a state has taken a lower form."], "doubts": ["Some of these results are doubtful; see the notes after them."], "binding": {"value": {"quantity": "adsorption energy, which is negative where it binds. With its sign turned it's the barrier to desorption, if none lies in the way of adsorption", "eV": {"r²SCAN+rVV10": -0.24, "optB88-vdW": -0.23, "rev-vdW-DF2": -0.17, "RPBE": 0.28}, "agreement": "The slab's 3 methods with dispersion agree on the sign, and span 0.07 eV, or 29% of r²SCAN+rVV10's value. RPBE, without dispersion, has the opposite sign to r²SCAN+rVV10."}, "held_by": "1 hydrogen bond between its H and the face's S", "shortest_distances_Å": {"its H to the face's S": 2.27}, "states": {"the surface alone": {"bonded_neighbours_Å": {"S116": "C115 1.84, Si96 2.24, Ti80 2.60", "H165": "C158 1.10"}, "bader_charges_e": {"S116": -0.74, "H165": -0.02}, "work_function_eV": 3.17, "dipole_e_Å": 0.64}, "the free molecule": {"bonded_neighbours_Å": {"O217": "H218 0.96, H219 0.96", "H218": "O217 0.96"}, "bader_charges_e": {"O217": -1.13, "H218": 0.57}, "homo_lumo_gap_eV": {"r²SCAN+rVV10": 7.22}}, "the bound molecule": {"bonded_neighbours_Å": {"S116": "C115 1.84, Si96 2.27, Ti80 2.54", "H165": "C158 1.09", "O217": "H219 0.97, H218 0.97", "H218": "O217 0.97"}, "bader_charges_e": {"S116": -0.74, "H165": 0.02, "O217": -1.18, "H218": 0.57, "sum over the atoms from the gas": -0.05}, "work_function_eV": 3.36, "dipole_e_Å": 0.47}}, "vibrations": {"method": "r²SCAN+rVV10, harmonic, with imaginary wavenumbers written as negative", "moving_atoms": "H2O", "zero_point_energy_less_the_reactants_eV": 0.07, "wavenumbers_per_cm": [3746, 3644, 1641, 486, 297, 264, 193, 130, 66]}, "positions_Å": "Ti80 10.37 10.07 12.47; Si96 8.29 11.41 13.63; C115 10.40 11.16 16.09; S116 9.58 10.03 14.89; C158 7.69 6.22 18.04; H165 7.09 7.07 17.70; O217 7.13 9.09 16.61; H218 8.05 9.19 16.34; H219 6.69 8.99 15.75"}, "reactions": [{"sort": "the group's replacement by the co-reactant", "equation": "C₄H₉S* + H₂O → BuSH + OH*", "reacting_bonds": {"where_the_path's_search_began": "at a Si atom bonded to two S, two Si and two Ti, for the third molecule that was tried", "bonds_to_form": ["H218–S116"], "bonds_to_break": ["O217–H218", "S116–Si96"], "pairs_that_the_search_drew_together": ["O217–Si96"], "bonds_free_to_break_or_stay": ["S116–Ti80"]}, "outcome": "One saddle was found on the path. The product has a lower form, which a learned potential found and DFT relaxed, and the way to it wasn't calculated.", "doubts": ["Some of these results are doubtful; see the notes after them."], "values": [{"quantity": "barrier, from the bound molecule to the highest saddle", "eV": {"r²SCAN+rVV10": 0.47, "optB88-vdW": 0.45, "rev-vdW-DF2": 0.4, "RPBE": 0.45}, "agreement": "The slab's 3 methods with dispersion span 0.07 eV, or 15% of r²SCAN+rVV10's value."}, {"quantity": "energy of the highest saddle, from the reactants apart", "eV": {"r²SCAN+rVV10": 0.23, "optB88-vdW": 0.22, "rev-vdW-DF2": 0.23, "RPBE": 0.73}, "agreement": "The slab's 3 methods with dispersion agree on the sign, and span 0.01 eV, or 4% of r²SCAN+rVV10's value. RPBE, without dispersion, has the same sign as r²SCAN+rVV10."}, {"quantity": "reaction energy with all the products on the surface, from the reactants apart", "eV": {"r²SCAN+rVV10": -0.07, "optB88-vdW": -0.12, "rev-vdW-DF2": -0.04, "RPBE": 0.48}, "agreement": "The slab's 3 methods with dispersion agree on the sign, and span 0.08 eV, about a value near zero. RPBE, without dispersion, has the opposite sign to r²SCAN+rVV10."}, {"quantity": "reaction energy with the by-product in the gas, from the reactants apart", "eV": {"r²SCAN+rVV10": 0.81, "optB88-vdW": 0.84, "rev-vdW-DF2": 0.75, "RPBE": -0.56}, "agreement": "The slab's 3 methods with dispersion agree on the sign, and span 0.09 eV, or 11% of r²SCAN+rVV10's value. RPBE, without dispersion, has the opposite sign to r²SCAN+rVV10."}, {"quantity": "the same, with the product in its settled form", "eV": {"r²SCAN+rVV10": 0.71, "optB88-vdW": 0.89, "rev-vdW-DF2": 0.77, "RPBE": -0.5}, "agreement": "The slab's 3 methods with dispersion agree on the sign, and span 0.18 eV, or 25% of r²SCAN+rVV10's value. RPBE, without dispersion, has the opposite sign to r²SCAN+rVV10."}, {"quantity": "desorption energy of the by-product, which includes the surface's relaxation afterwards, with no barrier searched for", "eV": {"r²SCAN+rVV10": 0.88, "optB88-vdW": 0.96, "rev-vdW-DF2": 0.79, "RPBE": -1.04}, "agreement": "The slab's 3 methods with dispersion agree on the sign, and span 0.17 eV, or 19% of r²SCAN+rVV10's value. RPBE, without dispersion, has the opposite sign to r²SCAN+rVV10."}], "states": [{"state": "the path's start", "is": "a minimum", "energy_eV": 0.23, "lengths_Å": {"H218–S116": 1.9, "O217–H218": 1.04, "S116–Si96": 3.02, "O217–Si96": 1.93, "S116–Ti80": 2.47}}, {"state": "the saddle", "is": "a saddle", "energy_eV": 0.23, "lengths_Å": {"H218–S116": 1.72, "O217–H218": 1.13, "S116–Si96": 3.12, "O217–Si96": 1.84, "S116–Ti80": 2.52}, "angles_deg": {"O217–H218–S116": 158, "Si96–S116–H218": 45, "Ti80–S116–H218": 98}, "imaginary_wavenumber_per_cm": 337, "bonded_neighbours_Å": {"Ti80": "S116 2.52, 8 Si at 2.61 to 2.94", "Si96": "O217 1.84, S206 2.21, Si82 2.37, Si86 2.43, Ti78 2.66, Ti80 2.82", "S116": "H218 1.72, C115 1.84, Ti80 2.52", "O217": "H219 1.00, H218 1.13, Si96 1.84", "H218": "O217 1.13, S116 1.72"}, "bader_charges_e": {"Ti80": 1.35, "Si96": 0.9, "S116": -0.56, "O217": -1.34, "H218": 0.51}, "work_function_eV": 3.25, "dipole_e_Å": 0.56}, {"state": "the path's end", "is": "a minimum", "energy_eV": -0.07, "lengths_Å": {"H218–S116": 1.35, "O217–H218": 1.88, "S116–Si96": 3.31, "O217–Si96": 1.69, "S116–Ti80": 2.59}, "bonded_neighbours_Å": {"Ti80": "S116 2.59, 8 Si at 2.60 to 2.97", "Si96": "O217 1.69, S206 2.22, Si82 2.39, Si86 2.47, Ti78 2.68, Ti80 2.97", "S116": "H218 1.35, C115 1.84, Ti80 2.59", "O217": "H219 0.98, Si96 1.69", "H218": "S116 1.35"}, "bader_charges_e": {"Ti80": 1.3, "Si96": 1.16, "S116": -0.18, "O217": -1.43, "H218": 0.08}, "work_function_eV": 3.19, "dipole_e_Å": 0.62}, {"state": "the surface after the step", "is": "a minimum", "lengths_Å": {"O217–Si96": 1.68}, "bonded_neighbours_Å": {"Ti80": "8 Si at 2.56 to 2.91", "Si96": "O217 1.68, S206 2.23, Si82 2.44, Si86 2.65, Ti80 2.69, Ti78 3.17", "O217": "H219 0.96, Si96 1.68"}, "bader_charges_e": {"Ti80": 1.27, "Si96": 1.21, "O217": -1.43}, "work_function_eV": 3.43, "dipole_e_Å": 0.42}, {"state": "the leaving gas", "is": "a molecule of C₄H₁₀S", "lengths_Å": {"H218–S116": 1.34}, "bonded_neighbours_Å": {"S116": "H218 1.34, C115 1.82", "H218": "S116 1.34"}, "bader_charges_e": {"S116": 0.0, "H218": -0.06}, "homo_lumo_gap_eV": {"r²SCAN+rVV10": 5.38}}, {"state": "the settled product", "bonded_neighbours_Å": {"Ti80": "O217 2.28, 8 Si at 2.54 to 2.99", "Si96": "O217 1.73, S206 2.16, Si86 2.30, Si82 2.33, Ti80 2.74, Ti78 2.78", "O217": "H219 0.97, Si96 1.73, Ti80 2.28"}, "bader_charges_e": {"Ti80": 1.32, "Si96": 1.0, "O217": -1.44}, "work_function_eV": 3.22, "dipole_e_Å": 0.6}], "vibrations_at_its_top": {"method": "r²SCAN+rVV10, harmonic, with imaginary wavenumbers written as negative", "moving_atoms": "C4H11OSSi", "zero_point_energy_less_the_reactants_eV": -0.03, "wavenumbers_per_cm": [3089, 3080, 3078, 3074, 3051, 3030, 3017, 3008, 3000, 2991, 1497, 1489, 1488, 1482, 1471, 1459, 1394, 1385, 1367, 1324, 1313, 1296, 1232, 1219, 1111, 1069, 1065, 1026, 973, 916, 899, 803, 789, 735, 708, 643, 482, 411, 345, 331, 299, 273, 260, 233, 209, 181, 174, 123, 119, 114, 81, 53, 37, -318]}, "positions_Å": {"the saddle": "Ti78 6.82 13.42 12.48; Ti80 10.32 10.09 12.60; Si82 6.40 10.91 12.04; Si86 9.66 12.65 12.35; Si96 8.05 11.39 13.67; C112 9.57 11.72 19.87; C113 10.49 11.61 18.66; C114 9.84 10.83 17.52; C115 10.72 10.81 16.28; S116 10.16 9.56 15.06; H117 8.65 12.25 19.61; H118 9.29 10.74 20.25; H119 10.05 12.28 20.68; H120 11.43 11.11 18.95; H121 10.77 12.60 18.31; H122 9.64 9.80 17.85; H123 8.87 11.27 17.27; H124 11.75 10.55 16.53; H125 10.73 11.80 15.80; S206 7.68 13.19 14.90; O217 7.46 10.30 15.04; H218 8.48 9.87 15.26; H219 7.01 9.52 14.60", "the surface after the step": "Ti78 6.85 13.36 12.53; Ti80 10.25 10.12 12.44; Si82 6.86 10.74 12.19; Si86 9.56 12.64 12.35; Si96 8.35 11.05 14.09; S206 7.71 13.03 14.89; O217 7.96 10.22 15.51; H219 8.06 9.27 15.38"}, "notes_on_the_results": {"doubts": ["The path's start lies 0.46 eV above the adsorbed complex. No path up to it was converged, so a higher saddle may lie there.", "At the path's start Si96–S116 parted already. No saddle was located for that, and one may lie higher."]}}], "rates": {"about": "Rates are by transition-state theory, from each named method's energies on r²SCAN+rVV10's structures, with a value for each temperature. The spread is the range of the methods' logarithms. rev-vdW-DF2 and optB88-vdW are close kin, so their agreement shows little. Gases are ideal, with their translation, rigid rotation, symmetry number and spin. Calculated vibrations are r²SCAN+rVV10's harmonic ones, of the whole molecule and of the surface's light atoms that it engages. A small imaginary one counts as real, and any under 50 cm⁻¹ is raised to that. Every site is taken to cover 0.2 nm², to match the calculated one, to ignore its neighbours and to trap each molecule that strikes it while it's empty. Desorption follows from that by detailed balance. “At once” marks a constant over kT/h, about 10¹³ s⁻¹, where this theory fails and no spread is given. A reaction's rate is how fast an unreacted site is converted for good, if that were its only reaction. A layer's group that leaves as a molecule counts as lost only once it's in the gas. The rate includes the wait for a molecule, so it can't exceed the collisions, and methods that all reach that limit may still differ on the barrier. Tunnelling, other conformers and a weakly bound molecule's free gliding are left out, so the spread isn't the whole error. These are single steps on an ideal face, and not rates of growth.", "celsius": [150, 250, 350, 450], "gas_pressure_Pa": 10, "log10_collisions_with_a_site_per_second": [4.8, 4.7, 4.7, 4.7], "the_whole_molecule": {"vibrations": "calculated", "entropy_of_adsorption_J_per_mol_K_at_250_C_and_1_bar": -126, "desorption": {"log10_rate_constant_per_second": {"r²SCAN+rVV10": ["at once", "at once", "at once", "at once"], "rev-vdW-DF2": ["at once", "at once", "at once", "at once"], "optB88-vdW": ["at once", "at once", "at once", "at once"]}}, "log10_share_of_sites_taken_if_it_did_not_react": {"r²SCAN+rVV10": [-8.8, -9.1, -9.4, -9.5], "rev-vdW-DF2": [-9.5, -9.7, -9.9, -9.9], "optB88-vdW": [-8.9, -9.2, -9.4, -9.6], "spread": [0.7, 0.6, 0.5, 0.4]}}, "reactions": [{"equation": "C₄H₉S* + H₂O → BuSH + OH*", "vibrations": "calculated", "over_its_transition_state_from_the_bound_molecule": {"log10_prefactor_per_second_at_250_C": 11.2, "arrhenius_activation_energy_eV_at_250_C": {"r²SCAN+rVV10": 0.33, "rev-vdW-DF2": 0.26, "optB88-vdW": 0.31}, "log10_rate_constant_per_second": {"r²SCAN+rVV10": [7.3, 8.0, 8.5, 8.9], "rev-vdW-DF2": [8.1, 8.7, 9.1, 9.4], "optB88-vdW": [7.5, 8.2, 8.7, 9.0], "spread": [0.8, 0.7, 0.6, 0.5]}}, "log10_reverse_rate_constant_per_second": {"r²SCAN+rVV10": [9.6, 10.1, 10.5, 10.8], "rev-vdW-DF2": [10.0, 10.5, 10.8, 11.0], "optB88-vdW": [9.2, 9.8, 10.2, 10.5], "spread": [0.8, 0.7, 0.6, 0.5]}, "desorption_of_its_by_product": {"log10_prefactor_per_second_at_250_C": 18.7, "arrhenius_activation_energy_eV_at_250_C": {"r²SCAN+rVV10": 0.78, "rev-vdW-DF2": 0.69, "optB88-vdW": 0.86}, "log10_rate_constant_per_second": {"r²SCAN+rVV10": [9.4, 11.2, 12.4, "at once"], "rev-vdW-DF2": [10.4, 12.0, 13.1, "at once"], "optB88-vdW": [8.4, 10.4, 11.7, 12.6], "spread": [2.0, 1.6, 1.4, null]}}, "log10_chance_that_a_colliding_molecule_reacts_before_it_leaves": {"r²SCAN+rVV10": [-6.7, -5.9, -5.5, -5.3], "rev-vdW-DF2": [-6.4, -5.8, -5.5, -5.3], "optB88-vdW": [-6.9, -5.8, -5.4, -5.2], "spread": [0.5, 0.1, 0.1, 0.1]}, "log10_rate_per_site_per_second": {"r²SCAN+rVV10": [-1.9, -1.2, -0.8, -0.6], "rev-vdW-DF2": [-1.6, -1.1, -0.8, -0.6], "optB88-vdW": [-2.2, -1.1, -0.7, -0.5], "spread": [0.6, 0.1, 0.1, 0.1]}}]}, "notes_on_the_results": {"doubts": ["This four-layer slab takes a slight (2×1) distortion, which is calculated and not a measured one.", "The layer is crowded, in that its weakest molecule gains 0.7 eV less than a lone one in r²SCAN+rVV10. Any one molecule's loss can relieve that, so a fast loss may only thin the layer."]}, "run_times": ["r²SCAN+rVV10 relaxation, with the learned potential PET-MAD choosing the steps, 7 runs (204 to 219 atoms): 178 to 1,045 s each on 16 vCPUs (AMD EPYC, Intel Xeon).", "r²SCAN+rVV10 single point, with a search for lower electronic states, 10 runs (204 to 219 atoms): 741 to 3,243 s each on 16 vCPUs (AMD EPYC, Intel Xeon).", "r²SCAN+rVV10 relaxation of a molecule in the DFT code, with the learned potential PET-MAD choosing the steps, 2 runs (3 to 15 atoms): 14 to 51 s each on 8 vCPUs (AMD EPYC, Intel Xeon).", "r²SCAN+rVV10 single point of a molecule in the DFT code, with a search for lower electronic states, 2 runs (3 to 15 atoms): 15 to 55 s each on 8 vCPUs (AMD EPYC, Intel Xeon).", "search for the step's paths with the learned potential PET-MAD and D3(BJ) (219 atoms): 9,476 s on 32 vCPUs (AMD EPYC).", "r²SCAN+rVV10 search for saddles and their ends in the DFT code, with the learned potential PET-MAD choosing the steps (219 atoms): 22,124 s on 16 vCPUs (Intel Xeon).", "anneals by molecular dynamics, and relaxations with a learned potential, and not DFT (204 atoms): 57 s on one shared H100.", "rev-vdW-DF2 single point, with a search for lower electronic states, 2 runs (204 to 216 atoms): 348 to 364 s each on 16 vCPUs (AMD EPYC).", "optB88-vdW single point, with a search for lower electronic states, 2 runs (204 to 216 atoms): 410 to 573 s each on 16 vCPUs (AMD EPYC, Intel Xeon).", "RPBE single point, with a search for lower electronic states, 2 runs (204 to 216 atoms): 493 to 551 s each on 16 vCPUs (AMD EPYC).", "rev-vdW-DF2 single point of a molecule in the DFT code, with a search for lower electronic states, 2 runs (3 to 15 atoms): 9 to 51 s each on 8 vCPUs (AMD EPYC, Intel Xeon).", "optB88-vdW single point of a molecule in the DFT code, with a search for lower electronic states, 2 runs (3 to 15 atoms): 16 to 52 s each on 8 vCPUs (AMD EPYC, Intel Xeon).", "RPBE single point of a molecule in the DFT code, with a search for lower electronic states, 2 runs (3 to 15 atoms): 6 to 30 s each on 8 vCPUs (AMD EPYC, Intel Xeon).", "rev-vdW-DF2 single points on 4 structures in the DFT code, with a search for lower electronic states (219 atoms): 6,041 s on 16 vCPUs (Intel Xeon).", "optB88-vdW single points on 4 structures in the DFT code, with a search for lower electronic states (219 atoms): 3,110 s on 16 vCPUs (Intel Xeon).", "RPBE single points on 4 structures in the DFT code, with a search for lower electronic states (219 atoms): 2,910 s on 16 vCPUs (Intel Xeon).", "r²SCAN+rVV10 force constants by finite differences in the DFT code, 8 runs (204 to 219 atoms): 1,573 to 9,676 s each on 16 vCPUs (AMD EPYC, Intel Xeon).", "r²SCAN+rVV10 force constants by finite differences in the DFT code, 2 runs (3 to 15 atoms): 57 to 474 s each on 8 vCPUs (AMD EPYC, Intel Xeon)."]}